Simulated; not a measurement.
{"formula": "Hf3Ir2PdAl3", "space_group": "P-62m", "property": "Bader charges", "method": {"name": "r²SCAN, with Bader's analysis of the density", "program": "our DFT code", "known_error": "In our tests on over 100 crystals, our DFT code's and VASP's mean charges of an element differed by 0.01 e in the median, and by about 0.3 e at most, in perchlorates, where our DFT code's match a calculation with all the electrons."}, "notes": ["A Bader charge is not an oxidation state: in a salt it's usually smaller, and in an alloy it also counts how the atoms share the space.", "Our own script averages the atoms' charges, and gives any maximum of the density on a bond between two like atoms of a non-metal or metalloid to those atoms.", "Electrons between the atoms, as in an electride, count as an atom's unless the density has a maximum there.", "The values leave out spin–orbit coupling."], "structure": {"cell": {"a": 7.263, "c": 3.356}, "sites": [["Hf", "3f", 0.4033, 0, 0], ["Ir", "2d", "1/3", "2/3", 0.5], ["Pd", "1a", 0, 0, 0], ["Al", "3g", 0.7358, 0, 0.5]], "relaxed_in": "r²SCAN", "starting_structure": "a calculated one from the Open Quantum Materials Database"}, "values": {"mean_charges_e": {"Hf": 1.7, "Ir": -3.15, "Pd": -3.1, "Al": 1.44}, "mean_basin_volumes_Å3": {"Hf": 13.4, "Ir": 28.9, "Pd": 28.4, "Al": 8.9}}, "ground_state": {"method": "r²SCAN", "program": "our DFT code", "energy_above_hull_meV_per_atom": 0, "magnetic_order": "none"}, "run_times": {"this_property": ["Our DFT code, r²SCAN single point with Bader charges (9 atoms, 735 k-points): 40 s on 4 vCPUs (AMD EPYC)."]}}